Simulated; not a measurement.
{"formula": "Zr4RhPt", "space_group": "I422", "property": "electric field gradients and quadrupole couplings", "method": {"name": "r²SCAN", "program": "dft", "known_error": "These runs use's own PAW data, which differ from the ground state's."}, "notes": ["The gradients are for atoms at rest. Vzz is the tensor's principal value of largest size. A coupling is the size of eQVzz/h, for the isotope's tabulated quadrupole moment Q (Stone, IAEA, INDC(NDS)-0833, 2021).", "Spin–orbit coupling is left out, which can move the gradients at and beside Pt. In our tests it moved some heavy elements' by next to nothing, and Bi's in Bi₂Se₃ by over half.", "We haven't compared a gradient at Pt with measurement, so the known error doesn't cover it."], "caution": "Some of these results are doubtful; see the notes after them.", "values": {"sites": {"Zr": {"Vzz_1e21_V_per_m2": 8.43, "asymmetry": 0.86, "isotope": "91Zr", "quadrupole_coupling_size_MHz": 35.9, "highest_NQR_line_MHz": 9.7}, "Rh": {"Vzz_1e21_V_per_m2": -8.88, "asymmetry": 0.0}, "Pt": {"Vzz_1e21_V_per_m2": -15.7, "asymmetry": 0.0, "Vzz_axis": "along c (towards a neighbouring Rh)"}}}, "structure": {"cell": {"a": 6.581, "c": 5.552}, "sites": [["Zr", "8j", 0.1627, 0.6627, 0.25], ["Rh", "2a", 0, 0, 0], ["Pt", "2b", 0, 0, 0.5]], "relaxed_in": "r²SCAN", "starting_structure": "a calculated one from the Alexandria database"}, "ground_state": {"method": "r²SCAN", "program": "dft", "energy_above_hull_meV_per_atom": 0, "magnetic_order": "none"}, "notes_on_the_results": {"notes": ["By Löwdin's projections in the DFT code, Pt's d orbitals hold 8.85 electrons, and dxy + dx²−y² − (dxz + dyz)/2 − dz² is +0.05, with z along the axis of Vzz. These counts move charge from anions to cations, so they compare only between sites with like neighbours, and to about 0.03 electron. A positive imbalance makes Vzz more positive, but uneven p orbitals, which aren't counted, often outweigh it.", "The gradient at Pt is what is left of large parts that cancel.", "At Zr and Rh, a coarser mesh of k-points may change the gradient by up to a quarter, or by 0.04 × 10²¹ V/m² where it is small.", "Where the asymmetry is near 1, Vzz's sign and axis say little."]}, "run_times": {"this_property": ["r²SCAN single point with electric field gradients (6 atoms, 15×15×15 k-mesh): 53 s on 4 vCPUs (Intel Xeon).", "r²SCAN single point with electric field gradients on a coarser k-mesh as a check (6 atoms, 1,536 k-points): 32 s on 4 vCPUs (Intel Xeon).", "r²SCAN single point (6 atoms, 9×9×9 k-mesh): 14 s on 4 vCPUs (AMD EPYC).", "Together these used 6.6 vCPU-minutes."]}}